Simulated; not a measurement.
{"formula": "Cu2Au3Zn2", "space_group": "C2/m", "property": "plasma frequency and Fermi velocity", "method": {"name": "r²SCAN", "program": "The DFT code and BoltzTraP2 26.3.1", "known_error": "In our tests on 28 metals, its plasma frequencies missed the measured ones by 13% in the median and were mostly too high, most of all in the magnets Fe and FeSn, at 1.7 and 2.6 times the measured."}, "notes": ["BoltzTraP2 interpolated the bands from 2773 irreducible k-points. The sums over the Fermi surface are at 300 K, without spin–orbit coupling. The plasma frequency is Drude's, unscreened. All electrons are taken to have one mean free path λ, which isn't calculated. Correlations that make electrons heavier are left out."], "structure": {"cell": {"a": 7.658, "b": 4.349, "c": 7.224, "beta": 116.72}, "sites": [["Cu", "4i", 0.1863, 0, 0.402], ["Au", "2a", 0, 0, 0], ["Au", "4i", 0.2264, 0, 0.7849], ["Zn", "4i", 0.4694, 0, 0.2846]], "relaxed_in": "r²SCAN", "starting_structure": "a calculated one from the Alexandria database"}, "values": {"plasma_frequency_eV": 7.42, "rms_fermi_velocity_1e5_m_per_s": 10.8, "resistivity_times_mean_free_path_1e-16_ohm_m2": 10.0, "lowest_plasma_frequency_eV": 6.49, "highest_plasma_frequency_eV": 7.87, "resistivity_times_mean_free_path_along_best_axis_1e-16_ohm_m2": 9.1, "resistivity_times_mean_free_path_along_worst_axis_1e-16_ohm_m2": 12.4}, "ground_state": {"method": "r²SCAN", "program": "dft", "energy_above_hull_meV_per_atom": 58, "magnetic_order": "none"}, "notes_on_the_results": {"notes": ["The plasma frequency is 7.87 eV at 12° from a, 7.83 along b and 6.49 at 12° from the normal to the ab plane, with a root mean square of 7.42. On their own k-mesh, these sums have 0.28 states per eV and atom at the Fermi level.", "The resistivity times λ is 9.10 × 10⁻¹⁶ Ω m² at 14° from a, 9.16 along b and 12.4 at 14° from the normal to the ab plane, with a harmonic mean of 10.0.", "The remaining notes are on the crystal's structure and ground state.", "The crystal's relaxation began in space group P-1 with 7 atoms in the primitive cell, and ended within 0.03 Å of the higher symmetry of space group C2/m."]}, "run_times": {"this_property": ["r²SCAN single point with band energies, 7 runs (7 atoms, 450 k-points): from 12 s (bands at 398 k-points) to 20 s (bands at 1,013 k-points) on 16 vCPUs (AMD EPYC), summing to 1.9 min.", "BoltzTraP2, band interpolation and Boltzmann transport, 3 runs (7 atoms, 5 bands): from 9 s (398 irreducible k-points) to 36 s (2,773 irreducible k-points) on 4 vCPUs (AMD EPYC), summing to 56 s.", "Together these used 34 vCPU-minutes."]}}